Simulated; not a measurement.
{"formula": "La2Mg16Ag", "space_group": "R3m", "property": "electric field gradients and quadrupole couplings", "method": {"name": "r²SCAN", "program": "dft", "known_error": "In our tests on 74 crystals, 83 quadrupole couplings of various elements lay typically 10% from the measured ones, and within 25% four times in five, though small ones can be far off."}, "caution": "Some of these results are doubtful; see the notes after them.", "structure": {"cell": {"a": 10.265, "c": 15.14}, "sites": [["La", "3a", 0, 0, 0], ["La", "3a", 0, 0, 0.3358], ["Mg", "3a", 0, 0, 0.5799], ["Mg", "9b", 0.1652, 0.8348, 0.1544], ["Mg", "9b", 0.1686, 0.8314, 0.848], ["Mg", "9b", 0.1715, 0.8285, 0.5013], ["Mg", "18c", 0.0004, 0.2978, 0.6684], ["Ag", "3a", 0, 0, 0.7714]], "relaxed_in": "r²SCAN", "starting_structure": "a calculated one from the Alexandria database"}, "values": {"sites": null}, "ground_state": {"method": "r²SCAN", "program": "dft", "energy_above_hull_meV_per_atom": 22, "magnetic_order": "none"}, "notes_on_the_results": {"notes": ["The gradients are for atoms at rest. Vzz is the tensor's principal value of largest size, in 10²¹ V/m², and η its asymmetry. C_Q is the size of eQVzz/h, for ¹³⁹La, which has spin 7/2 and Q = +206 mb (Stone, IAEA, INDC(NDS)-0833, 2021). A site's number counts its element's sites in the structure's order. None is given as a value, since a gradient at La didn't settle.", "At La1, Vzz = −2.05 along c (towards a neighbouring Ag) and η = 0, so ¹³⁹La has C_Q = 10.2 MHz and its highest NQR line at 2.19 MHz. A coarser mesh of k-points changes it by 5%.", "The gradient at La2 didn't settle, since its Vzz of about −0.22 changes by 0.08 on a coarser mesh of k-points.", "Vzz at other sites: Mg1 −0.29, Mg2 −0.61, Mg3 +0.52 (with η = 0.96, so of unsure sign), Mg4 −0.41, Mg5 +0.72, Ag +0.60.", "At another element's site that isn't called unsure, a coarser mesh of k-points may change the gradient by up to a quarter, or by 0.04 × 10²¹ V/m² where it is small."]}, "run_times": {"this_property": ["r²SCAN single point with electric field gradients, 2 runs (19 atoms): 18 s (200 k-points) and 31 s (500 k-points) on 16 vCPUs (AMD EPYC)."]}}